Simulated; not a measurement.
{"material": "amorphous SiO₂/largely crystalline HfO₂ with an oxide layer of 75% Ca and 25% P", "family": "dipole layers between amorphous silica and largely crystalline hafnia", "design": {"dopant": "P", "codopant": "Ca", "share": 75}, "added_cations_1e14_per_cm2": {"Ca": 5.44, "P": 1.81}, "method": "Learned potentials made this structure. NEP89 quenched the two films, and PET-MAD relaxed them, and then, with every mass set to 25 u, melted the middle of the stack at 5000 K, held it at 3200 K for 4.5 ps, cooled it to 1400 K in 9 ps and then to 100 K, and relaxed it. r²SCAN at 500 eV (PAW, Γ point, dipole correction) then relaxed it for up to 12 steps, towards 0.12 eV/Å. Atoms tagged 0 stayed where the potentials put them, and those tagged 2 moved as one body. The undoped stacks' and crystalline oxides' values were calculated beforehand in the DFT code, with the same PAW files. A threshold shift is the vacuum step of a blank, which is the same stack with a layer of HfO₂, less this stack's. In trials with P alone, no chain of bonds joined the silica to the hafnia in 3 of 16 cells. The shift of such a cell is that of two separate faces with the oxide between them, and not of a bonded gate stack.", "check_against_measurements": "This method missed its check: for six elements, differences between mean shifts were 0.32 V off, where 0.25 was allowed and predicting no change gives 0.44. That supports a large change's direction, and not its size. The other quantities are unchecked. No measured shift was compared for Ca. No measured shift was compared for P.", "limits": "There is no silicon channel, gate metal or fixed charge, and the layer was put at the interface by hand. The potentials have no explicit long-range electrostatics. PET-MAD's energies favour large dipoles more than r²SCAN's do, so it probably exaggerates differences between layers. The slab's free faces can set its gap. The melt's height is fixed by an assumed volume for each oxide, which the added thickness mostly repeats.", "note": "This is one small glass. Its step scatters from glass to glass by 0.6 to 1.2 V, depending on the layer, so only the mean of many is a prediction. A state's shares are as the DFT code divides it among the atoms, and another division would give other shares.", "zero_of_the_shifts": "The blank only adds HfO₂ to HfO₂, which should shift nothing, yet its vacuum step lies 0.26 ± 0.05 V from that of the stack with no layer, for an unknown cause. So the zero of these shifts is unsure by about that much, and those from the blank were mostly more negative than the measured ones.", "threshold_shift_of_all_cells_V": {"mean": -0.69, "standard_error": 0.088, "cells": 128, "mean_from_the_stack_with_no_layer": -0.425}, "r2SCAN": {"vacuum_step_hafnia_less_silica_eV": -1.386, "slab_gap_eV": 3.529, "highest_filled_state_shares": {"Si": 0.04, "O": 0.95, "Hf": 0.0, "Ca": 0.02, "P": 0.0}, "lowest_empty_state_shares": {"Si": 0.0, "O": 0.4, "Hf": 0.6, "Ca": 0.0, "P": 0.0}, "threshold_shift_V": -0.158, "largest_force_left_eV_per_angstrom": 0.476, "dopants": {"Ca": {"effective_coordination_number": 4.95, "oxygen_bond_angstrom": 2.337, "share_of_its_oxygens_on_Si": 0.52, "share_of_its_oxygens_on_Hf": 0.44}, "P": {"effective_coordination_number": 3.97, "oxygen_bond_angstrom": 1.54, "share_of_its_oxygens_on_Si": 0.0, "share_of_its_oxygens_on_Hf": 0.5}}, "Si_O_Si_bridges": 42, "oxygens_on_one_Si": 12, "O_O_bonds": 0}, "structure_from_the_learned_potentials": {"cell_angstrom": [10.5, 10.5, 29.0], "elements": "Si O Si Si Si O O O O Si O O Si O O O O O Si O O Si O O Si Si O Si O Si O O O O Si O O Si O Si O O O Si Si O Si Si Si O Si O O O Si O O O O O O O O Si O O O O O Si O O Hf O Hf O O O O O O Hf O O O Hf Hf O Hf O O Hf Hf Hf O O Hf O Hf O O Hf Hf Hf O Hf O O O Hf O O Hf Hf Hf O O O O O O Hf O O Hf O O O O O O O O O O Hf O O Hf Hf O O O O O Ca Ca O O O O Ca Ca O O P P O Ca O Ca O O", "tags": "0000100111000100000111001101100111011011100001101100001110011011110010002212121222122121222221112111211221222211221221211221112222211111121111111111111111111111111", "positions_angstrom": [[8.664, 9.329, 6.325], [10.185, 8.838, 6.264], [7.684, 6.596, 6.178], [7.259, 2.282, 8.604], [8.82, 8.465, 11.31], [2.057, 10.131, 6.246], [5.978, 1.662, 7.81], [2.594, 5.376, 11.356], [0.877, 9.423, 14.858], [2.808, 2.376, 9.165], [9.453, 3.037, 5.331], [3.985, 9.291, 7.721], [4.941, 5.082, 6.351], [10.036, 10.497, 9.213], [10.035, 4.465, 7.58], [1.264, 8.725, 8.31], [8.048, 9.364, 7.845], [1.68, 3.224, 8.377], [7.469, 8.053, 8.644], [5.495, 9.09, 13.285], [3.577, 7.31, 9.687], [2.21, 10.112, 14.156], [6.226, 5.941, 5.835], [8.746, 0.332, 5.714], [5.262, 4.364, 9.261], [3.869, 6.312, 10.931], [8.416, 2.32, 7.488], [9.158, 0.692, 10.392], [4.176, 3.176, 9.401], [5.539, 1.998, 6.264], [4.389, 0.881, 5.994], [0.075, 5.819, 12.419], [10.367, 8.324, 10.694], [7.891, 1.566, 9.912], [3.386, 0.126, 7.035], [2.388, 2.017, 10.718], [0.448, 4.831, 10.025], [2.026, 5.938, 6.198], [8.376, 10.052, 11.234], [4.211, 8.169, 13.42], [6.745, 3.714, 9.175], [6.88, 1.986, 5.341], [7.811, 8.13, 5.576], [4.512, 8.522, 9.022], [0.859, 4.606, 8.494], [10.274, 1.389, 11.353], [1.37, 1.007, 11.49], [1.22, 8.806, 6.688], [1.03, 4.868, 11.559], [5.093, 5.304, 10.557], [9.922, 4.499, 5.951], [8.8, 5.603, 5.556], [1.813, 5.718, 7.799], [5.887, 7.891, 8.504], [7.389, 8.793, 17.598], [1.079, 3.518, 12.429], [4.273, 6.985, 12.325], [4.932, 5.23, 7.954], [3.539, 5.602, 5.733], [1.63, 10.101, 10.689], [1.839, 0.839, 13.061], [0.9, 5.006, 5.435], [4.832, 9.577, 10.174], [0.635, 9.355, 9.648], [7.869, 7.81, 10.191], [8.814, 8.093, 12.846], [4.967, 3.49, 6.04], [1.839, 7.519, 5.945], [7.324, 10.206, 18.495], [8.409, 1.913, 5.917], [7.998, 6.759, 7.792], [3.024, 1.074, 8.279], [6.302, 5.313, 22.143], [7.414, 3.563, 21.853], [1.563, 3.496, 16.545], [10.135, 0.061, 21.655], [0.652, 5.485, 20.06], [7.745, 1.814, 23.667], [4.835, 3.026, 17.917], [4.936, 1.811, 23.619], [10.134, 3.556, 21.651], [3.638, 0.06, 23.242], [5.302, 2.054, 12.831], [2.166, 0.06, 21.85], [7.416, 0.065, 21.853], [0.231, 8.947, 16.86], [1.051, 1.81, 22.132], [3.991, 7.642, 14.928], [1.052, 8.81, 22.135], [2.494, 8.812, 23.664], [2.493, 1.813, 23.658], [8.89, 3.561, 23.24], [1.052, 5.309, 22.133], [7.346, 3.483, 19.083], [8.86, 2.187, 19.467], [2.196, 9.084, 17.417], [6.303, 8.815, 22.141], [2.247, 1.56, 17.25], [9.397, 6.861, 19.585], [6.276, 5.069, 19.962], [4.886, 0.063, 21.659], [5.339, 6.829, 19.485], [4.155, 1.738, 16.416], [8.89, 0.063, 23.242], [7.747, 5.312, 23.669], [0.01, 3.591, 19.549], [10.188, 1.812, 23.611], [4.937, 5.312, 23.618], [2.164, 7.06, 21.851], [6.3, 1.814, 22.142], [5.819, 1.898, 15.279], [8.686, 8.875, 16.56], [3.639, 7.06, 23.243], [3.636, 3.56, 23.242], [9.484, 0.081, 19.672], [10.133, 7.06, 21.651], [4.936, 8.81, 23.614], [8.961, 5.202, 15.544], [2.493, 5.31, 23.664], [5.672, 8.793, 20.073], [6.252, 1.948, 20.024], [8.892, 7.061, 23.243], [7.746, 8.817, 23.668], [0.808, 1.649, 19.989], [3.827, 3.463, 19.569], [2.001, 3.689, 18.673], [4.885, 7.061, 21.658], [10.188, 5.309, 23.608], [4.885, 3.561, 21.659], [2.165, 3.562, 21.846], [10.188, 8.806, 23.611], [3.056, 2.934, 15.223], [10.476, 0.077, 17.919], [1.055, 9.352, 19.976], [10.097, 3.005, 15.582], [5.413, 0.194, 19.477], [8.75, 4.856, 19.545], [7.414, 7.064, 21.858], [2.037, 0.287, 18.855], [4.116, 8.75, 16.573], [3.569, 1.308, 19.765], [4.239, 7.354, 17.946], [10.486, 7.31, 17.995], [8.913, 8.743, 19.993], [10.237, 4.185, 17.585], [9.452, 4.047, 13.543], [2.119, 6.265, 18.33], [4.466, 0.026, 17.707], [7.319, 7.355, 18.447], [1.952, 5.31, 16.344], [6.167, 8.825, 16.494], [5.94, 0.1, 11.678], [0.566, 7.748, 13.135], [7.382, 3.225, 13.73], [3.391, 10.48, 15.187], [6.485, 2.016, 13.868], [9.191, 4.006, 16.415], [3.783, 5.454, 19.673], [3.253, 3.08, 13.021], [7.908, 3.481, 17.101], [7.4, 9.154, 14.492], [7.273, 0.717, 13.609], [2.728, 8.924, 13.123]]}, "structure_after_r2SCAN": {"cell_angstrom": [10.5, 10.5, 29.0], "elements": "Si O Si Si Si O O O O Si O O Si O O O O O Si O O Si O O Si Si O Si O Si O O O O Si O O Si O Si O O O Si Si O Si Si Si O Si O O O Si O O O O O O O O Si O O O O O Si O O Hf O Hf O O O O O O Hf O O O Hf Hf O Hf O O Hf Hf Hf O O Hf O Hf O O Hf Hf Hf O Hf O O O Hf O O Hf Hf Hf O O O O O O Hf O O Hf O O O O O O O O O O Hf O O Hf Hf O O O O O Ca Ca O O O O Ca Ca O O P P O Ca O Ca O O", "tags": "0000100111000100000111001101100111011011100001101100001110011011110010002212121222122121222221112111211221222211221221211221112222211111121111111111111111111111111", "positions_angstrom": [[8.664, 9.329, 6.325], [10.185, 8.838, 6.264], [7.684, 6.596, 6.178], [7.259, 2.282, 8.604], [8.946, 8.422, 11.332], [2.057, 10.131, 6.246], [5.978, 1.662, 7.81], [2.748, 5.3, 11.285], [1.023, 9.673, 14.678], [2.851, 2.412, 9.12], [9.453, 3.037, 5.331], [3.985, 9.291, 7.721], [4.941, 5.082, 6.351], [9.967, 10.488, 9.138], [10.035, 4.465, 7.58], [1.264, 8.725, 8.31], [8.048, 9.364, 7.845], [1.68, 3.224, 8.377], [7.469, 8.053, 8.644], [5.683, 9.23, 13.027], [3.597, 7.306, 9.667], [2.289, 10.371, 13.868], [6.226, 5.941, 5.835], [8.746, 0.332, 5.714], [5.311, 4.401, 9.271], [3.945, 6.361, 10.931], [8.416, 2.32, 7.488], [9.137, 0.682, 10.341], [4.222, 3.206, 9.377], [5.539, 1.998, 6.264], [4.389, 0.881, 5.994], [0.29, 6.078, 12.358], [10.385, 8.278, 10.557], [7.746, 1.408, 9.883], [3.386, 0.126, 7.035], [2.408, 2.128, 10.661], [0.474, 4.948, 10.003], [2.026, 5.938, 6.198], [8.562, 10.053, 11.355], [4.317, 8.434, 13.236], [6.784, 3.719, 9.185], [6.88, 1.986, 5.341], [7.811, 8.13, 5.576], [4.512, 8.522, 9.022], [0.859, 4.606, 8.494], [10.222, 1.636, 11.118], [1.282, 1.17, 11.342], [1.22, 8.806, 6.688], [1.129, 5.047, 11.5], [5.191, 5.367, 10.554], [9.922, 4.499, 5.951], [8.8, 5.603, 5.556], [1.813, 5.718, 7.799], [5.887, 7.891, 8.504], [7.556, 9.663, 17.295], [1.035, 3.672, 12.326], [4.276, 7.098, 12.311], [4.932, 5.23, 7.954], [3.539, 5.602, 5.733], [1.536, 10.253, 10.591], [1.704, 1.078, 12.903], [0.9, 5.006, 5.435], [4.805, 9.595, 10.15], [0.592, 9.373, 9.61], [7.868, 7.906, 10.206], [8.908, 8.045, 12.866], [4.967, 3.49, 6.04], [1.839, 7.519, 5.945], [7.485, 11.12, 18.131], [8.409, 1.913, 5.917], [7.998, 6.759, 7.792], [3.024, 1.074, 8.279], [6.483, 6.224, 21.725], [7.595, 4.474, 21.435], [1.644, 4.244, 16.036], [10.316, 0.972, 21.237], [0.853, 6.36, 19.636], [7.926, 2.725, 23.249], [5.02, 3.929, 17.52], [5.117, 2.722, 23.201], [10.315, 4.467, 21.233], [3.819, 0.971, 22.824], [5.326, 2.272, 12.446], [2.347, 0.971, 21.432], [7.596, 0.976, 21.436], [0.404, 9.776, 16.632], [1.231, 2.721, 21.714], [4.109, 8.167, 14.821], [1.233, 9.722, 21.717], [2.675, 9.722, 23.247], [2.674, 2.724, 23.24], [9.071, 4.472, 22.822], [1.233, 6.22, 21.715], [7.496, 4.388, 18.7], [9.02, 3.104, 19.075], [2.371, 9.952, 17.148], [6.484, 9.726, 21.723], [2.383, 2.38, 16.834], [9.586, 7.729, 19.194], [6.428, 5.956, 19.549], [5.067, 0.974, 21.241], [5.48, 7.723, 19.097], [4.315, 2.61, 16.127], [9.07, 0.974, 22.824], [7.928, 6.223, 23.251], [0.197, 4.483, 19.128], [10.369, 2.722, 23.194], [5.117, 6.223, 23.2], [2.345, 7.972, 21.433], [6.481, 2.725, 21.724], [5.865, 2.407, 14.893], [8.86, 9.679, 16.287], [3.82, 7.971, 22.825], [3.817, 4.472, 22.824], [9.622, 1.035, 19.265], [10.314, 7.97, 21.233], [5.117, 9.721, 23.197], [9.117, 5.904, 15.083], [2.674, 6.221, 23.246], [5.836, 9.697, 19.656], [6.417, 2.859, 19.619], [9.073, 7.972, 22.825], [7.927, 9.728, 23.251], [0.994, 2.575, 19.585], [3.985, 4.351, 19.18], [2.178, 4.607, 18.126], [5.066, 7.972, 21.24], [10.369, 6.22, 23.19], [5.066, 4.472, 21.242], [2.346, 4.473, 21.429], [10.369, 9.717, 23.193], [3.234, 3.741, 14.864], [10.662, 1.009, 17.571], [1.256, 10.213, 19.598], [10.123, 3.663, 15.224], [5.585, 1.098, 19.086], [8.928, 5.751, 19.126], [7.595, 7.975, 21.44], [2.217, 1.139, 18.479], [4.29, 9.575, 16.212], [3.735, 2.233, 19.371], [4.331, 8.191, 17.618], [10.686, 8.042, 17.579], [9.143, 9.648, 19.455], [10.331, 4.941, 17.157], [9.388, 4.325, 13.106], [2.302, 7.007, 17.799], [4.602, 0.898, 17.354], [7.461, 8.212, 18.127], [1.709, 6.127, 15.64], [6.323, 9.647, 16.206], [6.015, 0.256, 11.438], [0.454, 7.332, 14.091], [7.342, 3.601, 13.239], [3.441, 10.994, 14.818], [6.502, 2.369, 13.468], [9.286, 4.736, 16.014], [3.916, 6.312, 19.298], [3.29, 3.289, 12.668], [7.976, 4.314, 16.689], [7.586, 9.506, 14.193], [7.326, 1.085, 13.33], [2.915, 9.252, 12.867]]}, "run_times": ["melt and quench of 2 cells with the learned potential PET-MAD, 64 runs (163 atoms): 2,156 to 5,299 s each on 4 vCPUs (AMD EPYC, Intel Xeon).", "r²SCAN relaxation, 128 runs (163 atoms): 114 to 1,486 s each on 16 vCPUs (AMD EPYC, Intel Xeon).", "HSE06 single point, 4 runs (163 atoms): 415 to 686 s each on 16 vCPUs (AMD EPYC, Intel Xeon)."]}